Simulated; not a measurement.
{"formula": "LaMg4Cu", "space_group": "P-62m", "property": "surface energy and work function", "of": {"face": "(1 1 -2 0)", "terminations": ["half a plane of Mg, with Mg at 0.86 Å and 2 Mg at 1.26 Å beneath it as cut", "half a plane of Mg, with 2 La at 0.50 Å beneath it as cut"]}, "method": {"name": "r²SCAN on a slab", "program": "dft", "known_error": "In our r²SCAN tests, work functions were 0.2 eV too low on average and up to 0.7 (37 faces of 16 crystals), and five elements' mean surface energies within 21% of measurement; compounds' are untested."}, "notes": ["The surface stress is rough: in our test on one face of a metal, it went from 0.8 to 1.9 N/m with the mesh and the thickness.", "The cut leaves half of one plane on each side, and a face that ends in a whole plane can have very different values.", "The cut breaks 19.1 La–Mg (3.38 to 3.66 Å), 17.2 Mg–Mg (3.14 to 3.28 Å), 2.5 La–Cu (3.12 Å) and 0.6 Mg–Cu (2.59 Å) bonds per nm², for the two new faces together.", "The slab's two sides differ, so its energy and stress are their means, and any pair of numbers is in the order of the terminations.", "The slab is bare and stoichiometric. A learned potential (PET-OMat) chose its cut and starting positions, from which r²SCAN relaxed it, with its middle held. A reconstruction may have been missed, and no other thickness was tried."], "caution": "The crystal's structure or ground state is in some doubt; see the notes after the results.", "structure": {"cell": {"a": 10.294, "c": 4.562}, "sites": [["La", "3f", 0.4067, 0, 0], ["Mg", "3f", 0.748, 0, 0], ["Mg", "3g", 0.1646, 0, 0.5], ["Mg", "6k", 0.1838, 0.7035, 0.5], ["Cu", "1a", 0, 0, 0], ["Cu", "2c", "1/3", "2/3", 0]], "relaxed_in": "r²SCAN", "starting_structure": "a calculated one from the Materials Project", "slab": {"atoms": 72, "thickness_A": 10.3, "surface_cell": {"a": 4.56, "b": 35.66, "gamma": 90.0}}}, "values": {"mean_surface_energy_J_per_m2": 0.94, "work_function_eV": [3.32, 2.94], "mean_tensile_surface_stress_averaged_over_directions_N_per_m": 0.5, "outer_atoms_move_out_from_slab_middle_A": [{"Mg": -0.28}, {"Mg": -0.1}]}, "ground_state": {"method": "r²SCAN", "program": "dft", "energy_above_hull_meV_per_atom": 11, "magnetic_order": "none"}, "notes_on_the_results": {"notes": ["Another cut of this face gives 0.91 J/m², as the mean of its two sides.", "The remaining notes are on the crystal's structure and ground state.", "Learned potentials relaxed some other structures of this formula and put them higher, and DFT didn't calculate them, so one may still be lower."]}, "run_times": {"this_property": ["The learned potential PET-OMat, first guess at the structure, which DFT may not use (18 atoms): 7 s on 4 vCPUs (AMD EPYC).", "The learned potential PET-OMat, screening and relaxations of candidate slabs, 3 runs (at most 112 atoms): from 30 s (1 face) to 3.4 min (10 faces) on 16 vCPUs (AMD EPYC), summing to 5.2 min.", "r²SCAN relaxation in a fixed cell, 6 runs (cell with vacuum, 4 steps): from 42 s (54 atoms, 16 k-points) to 3.6 min (72 atoms, 16 k-points) on 16 vCPUs (AMD EPYC), summing to 9.3 min.", "r²SCAN single point, 10 runs: from 28 s (18 atoms, 540 k-points) to 3.2 min (72 atoms, 24 k-points, cell with vacuum) on 16 vCPUs (AMD EPYC), summing to 14 min.", "Together these used 7.7 vCPU-hours.", "These runs were for 6 cuts of its faces together."]}}